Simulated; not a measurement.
{"formula": "CsTlTe", "space_group": "C2/m", "property": "Bader charges", "method": {"name": "r²SCAN+rVV10, with Bader's analysis of the density", "program": "our DFT code", "known_error": "In our tests on over 100 crystals, our DFT code's and VASP's mean charges of an element differed by 0.01 e in the median, and by about 0.3 e at most, in perchlorates, where our DFT code's match a calculation with all the electrons."}, "notes": ["A Bader charge is not an oxidation state: in a salt it's usually smaller, and in an alloy it also counts how the atoms share the space.", "Our own script averages the atoms' charges, and gives any maximum of the density on a bond between two like atoms of a non-metal or metalloid to those atoms.", "The values leave out spin–orbit coupling.", "The remaining notes are on the crystal's structure and ground state.", "The gap in r²SCAN+rVV10 is typically 20 to 30% too narrow, by our tests.", "With spin–orbit coupling a gap in r²SCAN+rVV10 is usually too narrow, so it needn't be nearer the real one than the gap without."], "values": {"mean_charges_e": {"Cs": 0.76, "Tl": 0.22, "Te": -0.98}, "mean_basin_volumes_Å3": {"Cs": 41.8, "Tl": 37.0, "Te": 53.4}}, "structure": {"cell": {"a": 13.519, "b": 5.003, "c": 8.561, "beta": 106.78}, "sites": [["Cs", "4i", 0.1056, 0, 0.2939], ["Tl", "4i", 0.3786, 0, 0.0756], ["Te", "4i", 0.1924, 0, 0.7534]], "relaxed_in": "r²SCAN+rVV10", "starting_structure": "a calculated one, made by putting other elements into a structure from the Materials Project or the Crystallography Open Database and relaxing it with the learned potential PET-OMat"}, "ground_state": {"method": "r²SCAN+rVV10", "program": "our DFT code", "energy_above_hull_meV_per_atom": 52, "magnetic_order": "none"}, "notes_on_the_results": {"notes": ["The basins leave out 5% of the cell, where the density is under 0.001 electrons per bohr³.", "The remaining notes are on the crystal's structure and ground state.", "The crystal lies 52 meV per atom above another structure of this formula, one from our own calculations in space group C2/m too but 13% smaller in volume."]}, "run_times": {"this_property": ["Our DFT code, r²SCAN+rVV10 single point with Bader charges (6 atoms, 160 k-points): 23 s on 4 vCPUs (AMD EPYC)."]}}